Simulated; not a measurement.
{"formula": "TaNb4Au", "space_group": "P2/m", "property": "relaxed structure and formation energy", "method": {"name": "r²SCAN", "program": "our DFT code", "known_error": "On alloys and other crystals with few anions or none in our tests, it missed measured formation enthalpies by 0.05 eV per atom and volumes by 1.5% on average. Its competing phases and elements may have used any of our builds. Put on one zero, their energies agreed within 0.13 meV per atom in nine of ten, but about one magnetic run in fifty ended in another state."}, "notes": ["A learned potential took the relaxation's first steps, and DFT finished it. No distortion of lower symmetry was looked for, except any that an order of spins or orbitals brings, so the crystal may be unstable against one.", "The values with spin–orbit coupling rest on a further run, with no atom moved. All the others leave it out. In our tests on six compounds, our DFT code and VASP differed by 0.01 eV per atom on average in the coupling's effect on the formation energy.", "The hull is built from a list of measured and predicted phases of these elements, in the same method. Most of those were relaxed by a learned potential and then loosely by DFT, which in a few left the potential's cell as it was.", "In our tests the cohesive energies of 22 transition metals missed by 0.4 eV per atom on average, and a compound carries its elements' errors in proportion.", "The states at the Fermi level are averaged over about 0.1 eV.", "A label such as Nb1 counts that element's sites, in the structure's order.", "The formation energy is relative to bcc Ta, bcc Nb and fcc Au.", "Our list of phases has no other structure of this formula, so none was compared."], "values": {"formation_energy_eV_per_atom": -0.034, "energy_above_hull_meV_per_atom": 75, "cohesive_energy_eV_per_atom": 6.22, "band_gap_eV": 0.0, "states_at_fermi_level_per_eV_per_atom": 0.98, "unenhanced_sommerfeld_coefficient_mJ_per_K2_per_mol_of_atoms": 2.3, "density_g_per_cm3": 11.66, "volume_Å3_per_atom": 17.79, "magnetic_order": "none", "formation_energy_with_spin_orbit_eV_per_atom": -0.049, "band_gap_with_spin_orbit_eV": 0.0, "states_at_fermi_level_with_spin_orbit_per_eV_per_atom": 0.98, "dimensions_of_bonding": 3, "is_polar": false, "nearest_neighbours_Å": {"Au–Au": 2.75, "Nb–Nb": 2.75, "Ta–Ta": 2.75}, "neighbours": {"Ta": "2 Ta at 2.75 Å and 12 Nb at 2.85 to 3.29 Å", "Nb1": "8 Nb (5 at 2.75 to 2.87 and 3 at 3.35 to 3.40 Å), 2 Ta at 2.85 and 3.20 Å and 4 Au (2 at 2.93 and 2 at 3.27 Å)", "Nb2": "8 Nb (5 at 2.75 to 2.87 and 3 at 3.25 to 3.35 Å), 2 Au at 2.87 and 3.28 Å and 4 Ta (2 at 2.89 and 2 at 3.29 Å)", "Au": "2 Au at 2.75 Å and 12 Nb at 2.87 to 3.28 Å"}, "lowest_mixture_of_other_formulas": [{"formula": "TaNb12Au3", "space_group": "Pmmm", "share_of_atoms": 0.889, "formation_energy_eV_per_atom": -0.121, "structure_is_by_analogy": true}, {"formula": "Ta", "space_group": "P-42_1m", "share_of_atoms": 0.111, "formation_energy_eV_per_atom": -0.01, "lies_below_the_elements_reference": true, "structure_is_from": "the Materials Project"}], "energy_above_that_mixture_meV_per_atom": 75}, "structure": {"cell": {"a": 2.755, "b": 4.785, "c": 8.096, "beta": 90.14}, "sites": [["Ta", "1a", 0, 0, 0], ["Nb", "2m", 0.3625, 0, 0.3304], ["Nb", "2n", 0.3363, 0.5, 0.8356], ["Au", "1f", 0, 0.5, 0.5]], "relaxed_in": "r²SCAN", "before_relaxation": {"source": "a calculated one from the Alexandria database", "space_group": "P2/m", "cell": {"a": 2.786, "b": 4.79, "c": 8.141, "beta": 90.28}, "sites": [["Ta", "1a", 0, 0, 0], ["Nb", "2m", 0.3619, 0, 0.3294], ["Nb", "2n", 0.3351, 0.5, 0.8363], ["Au", "1f", 0, 0.5, 0.5]]}}, "notes_on_the_results": {"notes": ["No lower state came from starting with parallel or opposed spins."]}, "run_times": {"relaxation_and_ground_state": ["The learned potential PET-MAD, first guess at the structure, which DFT may not use (6 atoms): 13 s on 4 vCPUs (AMD EPYC).", "Our DFT code, r²SCAN single point, 15 runs (6 atoms): from 5 s (270 k-points, light settings) to 27 s (756 k-points) on 4 vCPUs (AMD EPYC), summing to 4.3 min.", "Our DFT code, r²SCAN single point, 4 runs (12 atoms, 150 k-points, spin-polarised, light settings): 9 to 13 s each on 16 vCPUs (AMD EPYC), summing to 45 s.", "Our DFT code, r²SCAN relaxation, 2 runs (6 atoms): 13 s (756 k-points, 5 steps) and 14 s (360 k-points, 8 steps) on 16 vCPUs (AMD EPYC).", "Our DFT code, r²SCAN single point with band energies (6 atoms, 384 k-points, bands at 544 k-points): 8 s on 16 vCPUs (AMD EPYC).", "Our DFT code, r²SCAN single point with density of states (6 atoms, 162 k-points, 1,296-point k-mesh for the density of states): 10 s on 16 vCPUs (AMD EPYC).", "Our DFT code, r²SCAN+SOC single point with density of states (6 atoms, 162 k-points, 1,296-point k-mesh for the density of states): 21 s on 16 vCPUs (AMD EPYC).", "Together these used 48 vCPU-minutes."]}}